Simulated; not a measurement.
{"material": "amorphous SiO₂/largely crystalline HfO₂ with an oxide layer of 50% Pm and 50% Sm, at 10.9×10¹⁴ cations/cm²", "family": "thinner and thicker dipole layers between amorphous silica and largely crystalline hafnia", "design": {"dopant": "Pm", "codopant": "Sm", "share": 50, "cations": 12}, "added_cations_1e14_per_cm2": {"Pm": 5.44, "Sm": 5.44}, "method": "Learned potentials made this structure. NEP89 quenched the two films, and PET-MAD relaxed them, and then, with every mass set to 25 u, melted the middle of the stack at 5000 K, held it at 3200 K for 4.5 ps, cooled it to 1400 K in 9 ps and then to 100 K, and relaxed it. r²SCAN in our DFT code at 500 eV (PAW, Γ point, dipole correction) then relaxed it for up to 12 steps, towards 0.12 eV/Å. Atoms tagged 0 stayed where the potentials put them, and those tagged 2 moved as one body. The undoped stacks' and crystalline oxides' values were calculated beforehand in our DFT code, with the same PAW files. A threshold shift is the vacuum step of a blank, which is the same stack with a layer of HfO₂, less this stack's. The learned potential is poor for open 4f shells, so it melted La in place of Pm, and only the DFT relaxation tells the two apart. There Pm is trivalent, with its 4f electrons held in the core, so their levels are left out of the gap. The learned potential is poor for open 4f shells, so it melted Y in place of Sm, and only the DFT relaxation tells the two apart. There Sm is trivalent, with its 4f electrons held in the core, so their levels are left out of the gap. The blank's layer has as many cations as this one. What HSE06 adds to the blank is taken from a blank with eight. No cell was tested for whether bonds still join the silica to the hafnia.", "check_against_measurements": "At this dose the method failed its check. With La, Al and Y, mean shifts from the blank were 0.37 V off, where predicting no shift gives 0.29, though the three came out in the measured order. From the stack with no layer, which wasn't the check's zero, they were 0.20 V off. The measured values were interpolated or scaled from other doses, and the other elements and quantities are unchecked at this one. No measured shift was compared for Pm. No measured shift was compared for Sm.", "limits": "There is no silicon channel, gate metal or fixed charge, and the layer was put at the interface by hand. The potentials have no explicit long-range electrostatics. PET-MAD's energies favour large dipoles more than r²SCAN's do, so it probably exaggerates differences between layers. The slab's free faces can set its gap. The melt's height is fixed by an assumed volume for each oxide, which the added thickness mostly repeats.", "note": "This is one small glass. Its step scatters from glass to glass by 0.6 to 1.2 V, depending on the layer, so only the mean of many is a prediction. A state's shares are as our DFT code divides it among the atoms, and another division would give other shares.", "caution": "Some of these results are doubtful; see the notes after them.", "zero_of_the_shifts": "The blank only adds HfO₂ to HfO₂, which should shift nothing, yet its vacuum step lies 0.41 ± 0.05 V from that of the stack with no layer, for an unknown cause. So the zero of these shifts is unsure by about that much, and those from the blank were mostly more negative than the measured ones.", "threshold_shift_of_all_cells_V": {"mean": -0.766, "standard_error": 0.071, "cells": 128, "mean_from_the_stack_with_no_layer": -0.356}, "r2SCAN": {"vacuum_step_hafnia_less_silica_eV": -1.347, "slab_gap_eV": 3.582, "highest_filled_state_shares": {"Si": 0.0, "O": 0.95, "Hf": 0.02, "Sm": 0.02, "Pm": 0.0}, "lowest_empty_state_shares": {"Si": 0.0, "O": 0.41, "Hf": 0.56, "Sm": 0.02, "Pm": 0.0}, "threshold_shift_V": 0.032, "largest_force_left_eV_per_angstrom": 0.906, "dopants": {"Pm": {"effective_coordination_number": 5.95, "oxygen_bond_angstrom": 2.394, "share_of_its_oxygens_on_Si": 0.78, "share_of_its_oxygens_on_Hf": 0.22}, "Sm": {"effective_coordination_number": 5.77, "oxygen_bond_angstrom": 2.358, "share_of_its_oxygens_on_Si": 0.29, "share_of_its_oxygens_on_Hf": 0.68}}, "Si_O_Si_bridges": 38, "oxygens_on_one_Si": 20, "O_O_bonds": 0}, "structure_from_the_learned_potentials": {"cell_angstrom": [10.5, 10.5, 31.0], "elements": "Si Si Si Si O Si O O O O O O O O Si O Si O O O O Si Si O Si O Si Si O Si O Si O O Si O O Si Si O Si O O O Si O Si O O O O O O O O Si O O O Si O O O O O O Si O O O Si O O O O Hf Hf Hf O O Hf O Hf O Hf O O Hf O O Hf Hf O O Hf Hf O O Hf Hf O O O O Hf O O Hf O Hf O O Hf O O O O O O O Hf O O O O Hf Hf O O O O O Hf Hf O O O O O O O O Hf Hf O Sm Pm O Pm Pm O Pm O Pm O Sm O Pm O O O O O O O O O O Sm O Sm O Sm Sm", "tags": "101101010100101010011001100100000010100100011100110111110010110101011110122222222111122111122121111111221112212121212212111211212211122212122222111111111111111111111111111111", "positions_angstrom": [[5.071, 0.98, 11.442], [0.029, 0.477, 6.4], [0.731, 2.283, 15.919], [1.9, 2.204, 10.125], [0.359, 4.674, 5.761], [9.41, 2.614, 11.121], [9.82, 3.483, 7.783], [9.434, 3.52, 12.462], [0.684, 6.24, 7.971], [6.663, 0.659, 11.52], [0.181, 1.954, 5.749], [3.672, 9.9, 8.053], [10.456, 7.62, 10.15], [10.15, 7.222, 5.772], [4.423, 3.715, 9.741], [7.643, 7.976, 5.85], [10.374, 6.126, 9.408], [6.54, 6.491, 7.648], [8.519, 3.264, 5.48], [4.439, 10.305, 10.477], [1.476, 0.862, 16.084], [5.299, 6.483, 8.66], [2.772, 0.63, 7.451], [4.745, 3.376, 17.65], [8.089, 10.422, 11.343], [7.267, 3.893, 7.703], [9.726, 9.904, 8.921], [4.856, 2.419, 16.341], [4.418, 3.445, 8.152], [9.18, 8.419, 6.277], [9.658, 9.838, 5.601], [4.358, 3.107, 6.581], [4.987, 6.878, 5.569], [2.139, 1.494, 8.679], [4.087, 4.643, 14.738], [1.559, 10.446, 6.609], [7.954, 8.5, 15.051], [0.732, 6.16, 6.341], [6.57, 6.749, 6.06], [5.136, 7.959, 9.355], [3.713, 6.039, 6.232], [9.44, 8.628, 7.896], [3.912, 6.239, 7.836], [5.012, 2.482, 10.671], [4.006, 9.143, 9.454], [3.41, 5.012, 13.309], [8.556, 4.02, 8.658], [9.779, 0.637, 7.845], [2.191, 1.564, 11.57], [1.326, 8.733, 12.17], [2.232, 6.563, 5.839], [0.35, 2.679, 10.328], [5.186, 5.212, 9.789], [9.187, 1.104, 11.666], [8.348, 3.143, 10.005], [1.17, 8.653, 10.564], [7.074, 5.351, 5.41], [8.817, 5.601, 8.98], [3.247, 5.519, 15.858], [9.993, 3.36, 6.172], [0.503, 5.312, 10.644], [7.903, 0.581, 14.528], [3.708, 4.437, 5.884], [0.581, 9.974, 9.812], [3.584, 1.677, 6.492], [4.17, 1.046, 16.874], [7.146, 3.866, 6.078], [6.39, 2.064, 15.972], [2.668, 8.36, 9.998], [8.379, 10.065, 9.78], [8.845, 9.93, 15.142], [5.812, 2.971, 5.848], [2.639, 3.359, 19.712], [0.802, 6.656, 25.538], [7.805, 6.656, 25.53], [4.305, 0.037, 24.06], [6.054, 2.702, 25.16], [7.804, 0.039, 24.062], [6.054, 4.172, 23.768], [9.556, 6.701, 23.575], [9.553, 2.701, 25.167], [4.57, 2.471, 21.258], [9.655, 8.75, 18.094], [9.883, 1.934, 19.079], [1.063, 6.584, 20.391], [6.055, 6.7, 23.575], [9.555, 4.172, 23.776], [8.198, 5.604, 18.199], [3.694, 7.463, 17.915], [9.998, 7.595, 19.965], [6.769, 6.708, 15.113], [7.805, 5.287, 24.057], [7.8, 3.849, 25.588], [9.702, 4.717, 19.652], [0.804, 5.289, 24.063], [9.751, 1.015, 21.024], [9.54, 6.74, 17.258], [8.171, 2.494, 21.324], [0.679, 3.446, 19.037], [5.886, 6.107, 21.186], [5.827, 8.035, 20.65], [5.036, 5.766, 19.484], [2.551, 1.453, 23.578], [2.553, 9.425, 23.776], [2.693, 9.777, 21.2], [9.448, 10.036, 19.728], [8.011, 3.826, 17.484], [0.802, 0.039, 24.063], [6.056, 1.449, 23.577], [2.942, 3.43, 21.713], [2.55, 6.703, 23.579], [4.011, 3.041, 15.094], [4.304, 5.288, 24.059], [7.676, 8.49, 18.604], [4.306, 6.654, 25.533], [6.336, 1.235, 19.467], [9.553, 9.424, 23.771], [4.305, 3.847, 25.586], [4.438, 10.48, 21.905], [6.055, 9.421, 23.771], [6.338, 1.372, 21.436], [7.839, 10.49, 21.855], [7.707, 5.182, 22.014], [0.804, 1.407, 25.538], [6.574, 6.427, 17.136], [9.352, 4.139, 21.543], [2.554, 2.701, 25.163], [1.026, 8.468, 17.342], [7.803, 9.098, 25.588], [0.801, 9.099, 25.589], [5.688, 4.968, 14.782], [0.893, 0.032, 21.844], [5.667, 7.782, 18.426], [2.553, 7.952, 25.164], [4.305, 9.096, 25.587], [0.804, 3.849, 25.59], [4.5, 0.748, 12.941], [7.804, 1.406, 25.537], [4.115, 5.036, 21.928], [4.303, 1.405, 25.532], [2.554, 4.174, 23.774], [9.553, 1.452, 23.581], [6.054, 7.95, 25.16], [9.553, 7.95, 25.161], [9.012, 10.18, 16.782], [3.625, 5.221, 18.073], [5.696, 10.082, 14.812], [10.235, 9.622, 14.382], [8.102, 3.257, 14.548], [3.165, 7.474, 13.455], [0.762, 5.233, 21.872], [1.344, 4.146, 12.434], [9.587, 2.267, 16.007], [1.83, 0.415, 13.681], [8.273, 9.105, 12.209], [8.095, 1.666, 17.712], [1.062, 6.654, 14.284], [9.639, 7.609, 13.193], [7.463, 6.253, 19.895], [8.295, 5.748, 14.318], [2.807, 3.64, 10.152], [0.504, 2.762, 21.219], [1.509, 5.569, 18.717], [5.39, 9.195, 17.049], [1.177, 3.386, 17.093], [5.423, 7.767, 14.104], [2.899, 10.483, 19.372], [2.416, 7.888, 20.86], [4.213, 1.722, 19.052], [1.07, 2.773, 14.383], [3.0, 9.555, 17.105], [3.143, 9.295, 14.855], [8.063, 8.474, 20.726], [1.101, 6.492, 16.444]]}, "structure_after_r2SCAN": {"cell_angstrom": [10.5, 10.5, 31.0], "elements": "Si Si Si Si O Si O O O O O O O O Si O Si O O O O Si Si O Si O Si Si O Si O Si O O Si O O Si Si O Si O O O Si O Si O O O O O O O O Si O O O Si O O O O O O Si O O O Si O O O O Hf Hf Hf O O Hf O Hf O Hf O O Hf O O Hf Hf O O Hf Hf O O Hf Hf O O O O Hf O O Hf O Hf O O Hf O O O O O O O Hf O O O O Hf Hf O O O O O Hf Hf O O O O O O O O Hf Hf O Sm Pm O Pm Pm O Pm O Pm O Sm O Pm O O O O O O O O O O Sm O Sm O Sm Sm", "tags": "101101010100101010011001100100000010100100011100110111110010110101011110122222222111122111122121111111221112212121212212111211212211122212122222111111111111111111111111111111", "positions_angstrom": [[5.084, 0.962, 11.427], [0.029, 0.477, 6.4], [1.085, 2.468, 15.334], [2.058, 2.11, 10.166], [0.359, 4.674, 5.761], [9.572, 2.68, 11.152], [9.82, 3.483, 7.783], [9.591, 3.698, 12.386], [0.684, 6.24, 7.971], [6.709, 0.718, 11.717], [0.181, 1.954, 5.749], [3.672, 9.9, 8.053], [10.553, 7.645, 10.115], [10.15, 7.222, 5.772], [4.492, 3.704, 9.746], [7.643, 7.976, 5.85], [10.365, 6.126, 9.365], [6.54, 6.491, 7.648], [8.519, 3.264, 5.48], [4.706, 10.199, 10.442], [1.658, 0.983, 15.659], [5.299, 6.483, 8.66], [2.772, 0.63, 7.451], [5.145, 3.722, 16.716], [8.145, 10.519, 11.38], [7.267, 3.893, 7.703], [9.726, 9.904, 8.921], [5.079, 2.736, 15.439], [4.418, 3.445, 8.152], [9.18, 8.419, 6.277], [9.658, 9.838, 5.601], [4.358, 3.107, 6.581], [4.987, 6.878, 5.569], [2.139, 1.494, 8.679], [4.453, 5.036, 13.948], [1.559, 10.446, 6.609], [7.992, 8.785, 14.933], [0.732, 6.16, 6.341], [6.57, 6.749, 6.06], [5.23, 7.956, 9.325], [3.713, 6.039, 6.232], [9.44, 8.628, 7.896], [3.912, 6.239, 7.836], [5.122, 2.443, 10.624], [4.126, 9.144, 9.4], [3.763, 5.394, 12.532], [8.556, 4.02, 8.658], [9.779, 0.637, 7.845], [2.56, 1.133, 11.274], [1.476, 8.848, 11.982], [2.232, 6.563, 5.839], [0.574, 2.629, 10.533], [5.235, 5.208, 9.775], [9.265, 1.177, 11.676], [8.487, 3.138, 10.008], [1.3, 8.706, 10.406], [7.074, 5.351, 5.41], [8.817, 5.601, 8.98], [3.712, 6.086, 14.992], [9.993, 3.36, 6.172], [0.488, 5.291, 10.537], [8.358, 0.733, 14.399], [3.708, 4.437, 5.884], [0.661, 9.976, 9.66], [3.584, 1.677, 6.492], [4.44, 1.376, 16.02], [7.146, 3.866, 6.078], [6.573, 2.375, 14.962], [2.793, 8.313, 9.912], [8.412, 10.117, 9.813], [9.182, 9.938, 14.885], [5.812, 2.971, 5.848], [3.081, 3.911, 19.044], [1.298, 7.396, 24.819], [8.301, 7.395, 24.812], [4.801, 0.776, 23.341], [6.55, 3.441, 24.442], [8.3, 0.778, 23.343], [6.55, 4.912, 23.049], [10.052, 7.44, 22.856], [10.049, 3.44, 24.448], [5.07, 3.187, 20.594], [10.032, 9.144, 17.859], [10.287, 2.364, 18.42], [1.589, 7.272, 19.487], [6.552, 7.439, 22.856], [10.051, 4.912, 23.058], [8.572, 5.957, 17.402], [4.182, 7.849, 17.523], [10.24, 7.87, 19.589], [6.917, 7.124, 14.508], [8.301, 6.026, 23.339], [8.296, 4.588, 24.869], [9.995, 5.091, 18.763], [1.301, 6.028, 23.344], [10.19, 1.647, 20.391], [9.852, 7.259, 16.619], [8.623, 3.274, 20.686], [1.119, 3.888, 18.305], [6.312, 6.452, 20.467], [6.104, 8.344, 20.059], [5.494, 5.798, 18.865], [3.047, 2.192, 22.859], [3.049, 10.164, 23.058], [3.134, 10.406, 20.621], [10.024, 10.433, 19.409], [8.234, 4.242, 16.545], [1.298, 0.778, 23.345], [6.552, 2.189, 22.859], [3.374, 4.071, 21.003], [3.046, 7.443, 22.861], [4.178, 3.478, 14.303], [4.8, 6.027, 23.34], [7.993, 9.208, 18.312], [4.802, 7.393, 24.814], [6.859, 1.88, 18.795], [10.049, 10.163, 23.053], [4.801, 4.586, 24.867], [4.894, 11.163, 21.21], [6.551, 10.161, 23.052], [6.88, 2.179, 20.73], [8.29, 11.235, 21.201], [8.285, 6.039, 21.264], [1.3, 2.146, 24.819], [6.831, 6.801, 16.499], [9.888, 4.896, 20.749], [3.05, 3.44, 24.445], [1.493, 8.726, 17.661], [8.299, 9.837, 24.869], [1.297, 9.838, 24.87], [6.059, 5.252, 14.038], [1.388, 0.781, 21.22], [6.194, 8.203, 17.9], [3.049, 8.691, 24.446], [4.801, 9.835, 24.868], [1.3, 4.589, 24.872], [4.483, 0.683, 12.922], [8.3, 2.146, 24.818], [4.524, 5.686, 21.275], [4.799, 2.144, 24.814], [3.05, 4.913, 23.056], [10.05, 2.192, 22.862], [6.551, 8.689, 24.442], [10.049, 8.69, 24.442], [9.609, 10.426, 16.406], [4.073, 5.617, 17.291], [6.211, 10.444, 14.442], [10.504, 9.317, 14.183], [8.224, 3.874, 14.208], [3.465, 7.686, 12.907], [1.312, 5.932, 21.035], [1.544, 4.468, 12.334], [9.971, 2.714, 15.398], [2.007, 0.328, 13.435], [8.339, 9.194, 12.217], [8.48, 1.925, 16.919], [1.258, 6.46, 13.538], [9.908, 7.633, 12.676], [7.757, 6.754, 18.966], [8.516, 6.202, 13.781], [2.911, 3.578, 10.236], [0.923, 3.439, 20.494], [1.839, 5.952, 17.877], [5.799, 9.706, 16.631], [1.723, 3.57, 16.412], [5.569, 8.22, 13.581], [3.279, 11.094, 18.806], [2.832, 8.539, 20.24], [4.678, 2.262, 18.369], [1.513, 2.658, 13.758], [3.344, 9.914, 16.751], [2.755, 8.887, 14.685], [8.414, 8.937, 20.478], [1.501, 7.203, 15.764]]}, "notes_on_the_results": {"known_limit": "Where our DFT code holds a lanthanide's 4f shell in the core, it uses pslibrary's PAW files with an added f projector. That projector was set by agreement with VASP, so a repeat in VASP isn't wholly independent. "}, "run_times": ["melt and quench of 2 cells with the learned potential PET-MAD, 64 runs (174 atoms): 3,325 to 5,804 s each on 4 vCPUs (AMD EPYC, Intel Xeon).", "r²SCAN relaxation in our DFT code, 128 runs (174 atoms): 193 to 1,130 s each on 16 vCPUs (AMD EPYC, Intel Xeon).", "HSE06 single point in our DFT code, 4 runs (174 atoms): 570 to 1,102 s each on 16 vCPUs (AMD EPYC, Intel Xeon)."]}